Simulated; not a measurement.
{"formula": "C16H9NO2S", "space_group": "P-1", "property": "orbital make-up of the electronic states", "method": {"name": "r²SCAN+rVV10, with Löwdin's projections of the states", "program": "our DFT code", "known_error": "In our tests on 61 crystals, our DFT code and VASP agreed within 0.05 eV on a centre and 1 point on a share nine times in ten, but another choice of orbitals often changes a share by 10 to 60% of itself, and typically moves a centre by 0.1 eV, or by 0.3 for an early metal's d and 0.7 for a metal's p."}, "notes": ["Our DFT code projects the states on free atoms' orbitals, made orthogonal by Löwdin's method, and our own script averages over energy, so counts and shares are approximate.", "A shell's centre is the mean energy of the middle 80% of its filled states, over all its element's atoms, and its marks are the means around their 10% and 90% points. Its count includes its share of the bonds, so a formally empty shell has one too.", "Energies are from the valence-band top, and states are counted down to −12 eV. A shell may have gaps between its marks, so its centre is a mean and needn't be a level. Weight in a distant band can pull a mark far out, and the centre too.", "The shares of the highest filled and the lowest empty state are means over any states that are degenerate with them. Those within 0.3 eV can differ, since a flatter band nearby can outweigh that state.", "The rest of the states lies in shells that aren't named, such as most elements' outer s, or in no orbital, as between the atoms.", "The remaining notes are on the crystal's structure and ground state.", "In a crystal of molecules, the gap in r²SCAN+rVV10 was typically 35 to 45% narrower than by G₀W₀ in our tests."], "caution": "Some of these results are doubtful; see the notes after them.", "values": {"filled_shells": {"C 2p": {"electrons_per_atom": 2.7, "centre_eV": -5.15, "lower_mark_eV": -10.1, "upper_mark_eV": -1.2}, "H 1s": {"electrons_per_atom": 0.7, "centre_eV": -5.92, "lower_mark_eV": -10.1, "upper_mark_eV": -3.2}, "O 2p": {"electrons_per_atom": 4.4, "centre_eV": -4.44, "lower_mark_eV": -9.0, "upper_mark_eV": -1.4}, "N 2p": {"electrons_per_atom": 3.6, "centre_eV": -4.04, "lower_mark_eV": -9.3, "upper_mark_eV": -1.6}, "S 3p": {"electrons_per_atom": 3.8, "centre_eV": -3.84, "lower_mark_eV": -8.0, "upper_mark_eV": -1.5}}, "shares_within_0.3_eV_of_the_valence_band_top_percent": {"C 2p": 82, "O 2p": 10, "N 2p": 6, "S 3p": 1, "the rest": 1}, "shares_within_0.3_eV_of_the_conduction_band_bottom_percent": {"C 2p": 76, "S 3p": 13, "N 2p": 4, "O 2p": 3, "the rest": 4}, "shares_of_the_highest_filled_state_percent": {"C 2p": 83, "O 2p": 9, "N 2p": 6, "the rest": 1}, "shares_of_the_lowest_empty_state_percent": {"C 2p": 76, "S 3p": 13, "O 2p": 4, "N 2p": 3, "the rest": 4}}, "structure": {"cell": {"a": 8.013, "b": 8.649, "c": 9.007, "alpha": 92.31, "beta": 82.42, "gamma": 82.64}, "sites": [["C", "2i", 0.009, 0.1546, 0.2815], ["C", "2i", 0.0371, 0.7362, 0.9549], ["C", "2i", 0.0846, 0.7426, 0.8001], ["C", "2i", 0.105, 0.1648, 0.974], ["C", "2i", 0.1368, 0.6255, 0.0364], ["C", "2i", 0.1506, 0.0567, 0.2097], ["C", "2i", 0.1979, 0.0617, 0.0559], ["C", "2i", 0.2658, 0.4759, 0.2261], ["C", "2i", 0.2804, 0.4373, 0.4993], ["C", "2i", 0.3247, 0.4297, 0.0778], ["C", "2i", 0.3316, 0.3976, 0.3463], ["C", "2i", 0.3557, 0.3545, 0.6065], ["C", "2i", 0.4546, 0.2969, 0.0377], ["C", "2i", 0.4592, 0.2707, 0.3042], ["C", "2i", 0.4658, 0.8144, 0.5886], ["C", "2i", 0.4827, 0.2286, 0.562], ["H", "2i", 0.0284, 0.8489, 0.5984], ["H", "2i", 0.1454, 0.1701, 0.8546], ["H", "2i", 0.1962, 0.6669, 0.7467], ["H", "2i", 0.1809, 0.5347, 0.5318], ["H", "2i", 0.2249, 0.9759, 0.2724], ["H", "2i", 0.3082, 0.9855, 0.0009], ["H", "2i", 0.3192, 0.3875, 0.7249], ["H", "2i", 0.3685, 0.9122, 0.6254], ["H", "2i", 0.4596, 0.835, 0.3525], ["O", "2i", 0.4845, 0.7755, 0.8426], ["O", "2i", 0.4869, 0.7561, 0.0872], ["N", "2i", 0.2522, 0.5137, 0.9731], ["S", "2i", 0.1108, 0.6332, 0.234]], "relaxed_in": "r²SCAN+rVV10", "starting_structure": "a measured one from the Crystallography Open Database"}, "ground_state": {"method": "r²SCAN+rVV10", "program": "our DFT code", "energy_above_hull_meV_per_atom": 226, "magnetic_order": "none"}, "notes_on_the_results": {"notes": ["What a shell has below the lowest energy that is counted, as in the 2s bands of N, O and F, is left out, so its count can be short. That limit may run through a band here, so the marks and centres of C 2p and H 1s may depend on it.", "The remaining notes are on the crystal's structure and ground state.", "Its volume ends 6% smaller than in the measured structure from which it began. The calculation leaves out thermal and zero-point expansion."]}, "run_times": {"this_property": ["Our DFT code, r²SCAN+rVV10 single point with density of states (58 atoms, 36 k-points, 7×7×7 k-mesh for the density of states): 1.9 min on 16 vCPUs (AMD EPYC)."]}}